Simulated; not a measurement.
{"formula": "Co8MnS8", "space_group": "Fm-3m", "property": "electric field gradients and quadrupole couplings", "method": {"name": "r²SCAN", "program": "dft", "known_error": "In our tests on 74 crystals, none a known magnet or with a U, 83 quadrupole couplings lay typically 10% from the measured ones, but small ones can be far off, and in four salts with nearly degenerate d orbitals Fe's Mössbauer splittings were mostly 1.6 to 3 times too large."}, "notes": ["The gradients are for atoms at rest. Vzz is the tensor's principal value of largest size. A coupling is the size of eQVzz/h, for the isotope's tabulated quadrupole moment Q (Stone, IAEA, INDC(NDS)-0833, 2021). A site's number counts its element's sites in the structure's order.", "The remaining notes are on the crystal's structure and ground state.", "r²SCAN can give a metal moments that are too large, or that the real one lacks, and can choose the wrong order.", "r²SCAN puts the magnetic metals Cr, Fe and Co too low in energy beside many of their compounds, so this crystal's energy above the hull may be too high."], "caution": "Some of these results are doubtful; see the notes after them.", "structure": {"cell": {"a": 10.014}, "sites": [["Co", "32f", 0.3738, 0.3738, 0.3738], ["Mn", "4a", 0, 0, 0], ["S", "8c", 0.25, 0.25, 0.25], ["S", "24e", 0.2473, 0, 0]], "relaxed_in": "r²SCAN", "starting_structure": "a guess, made by putting other elements into another crystal's structure, and relaxing or resizing it with learned potentials"}, "values": {"sites": {"Co": {"Vzz_1e21_V_per_m2": -3.57, "asymmetry": 0.54, "isotope": "59Co", "quadrupole_coupling_size_MHz": 36.2, "highest_NQR_line_MHz": 7.53}, "Mn": {"Vzz_1e21_V_per_m2": -0.17, "asymmetry": 0.0, "isotope": "55Mn", "quadrupole_coupling_size_MHz": 1.34, "highest_NQR_line_MHz": 0.403}, "S1": {"Vzz_1e21_V_per_m2": -2.15, "asymmetry": 0.17, "isotope": "33S", "quadrupole_coupling_size_MHz": 3.6, "highest_NQR_line_MHz": 1.81}, "S2": {"Vzz_1e21_V_per_m2": -1.41, "asymmetry": 0.0, "isotope": "33S", "quadrupole_coupling_size_MHz": 2.36, "highest_NQR_line_MHz": 1.18}}}, "ground_state": {"method": "r²SCAN", "program": "dft", "energy_above_hull_meV_per_atom": 115, "magnetic_order": "ferrimagnetic"}, "notes_on_the_results": {"notes": ["By Löwdin's projections, Co's d orbitals hold 7.92 electrons, and dxy + dx²−y² − (dxz + dyz)/2 − dz² is −0.08, with z along the axis of Vzz. These counts move charge from anions to cations, so they compare only between sites with like neighbours, and to about 0.03 electron. A positive imbalance makes Vzz more positive, but uneven p orbitals, which aren't counted, often outweigh it.", "At Mn, S1 and S2, a coarser mesh of k-points may change the gradient by up to a quarter, or by 0.04 × 10²¹ V/m² where it is small.", "The gradients are those of the magnetic state, whose order, uneven filling of the orbitals or slight distortion can give a site a gradient or an asymmetry that the structure's symmetry forbids. Where it makes a site's atoms differ, the largest is given. Vzz runs from −3.57 to +2.25 at Co and from −1.41 to +1.30 at S2. An NQR line leaves out the hyperfine field of that order, which would split it.", "The remaining notes are on the crystal's structure and ground state.", "In its magnetic order, a distortion shifts atoms by up to 0.02 Å, which is averaged out in the structure that is given."]}, "run_times": {"this_property": ["r²SCAN single point with electric field gradients, 2 runs (17 atoms, spin-polarised): 40 s (7×7×7 k-mesh) and 67 s (9×9×9 k-mesh) on 16 vCPUs (AMD EPYC).", "r²SCAN single point (17 atoms, 432 k-points, spin-polarised): 2.6 min on 16 vCPUs (Intel Xeon).", "Together these used 70 vCPU-minutes."]}}